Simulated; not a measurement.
{"material": "P-62m Pd₂Si(10-10) on P4₂/mnm IrO₂(100)", "family": "joints between two conductors", "design": {"substrate": "IrO2", "film": "Pd2Si", "fit": 1}, "method": "One abrupt interface between two stoichiometric slabs in vacuum, at 0 K, with the film strained to the substrate. Indices are on the axes of each space group's standard setting. Each crystal was relaxed beforehand in r²SCAN+rVV10 in VASP. The learned potential PET-MAD ranked its faces and endings, and with D3 chose the arrangement, and but for magnetic metals and some other magnets set the film's thinning and inner displacements and each slab's far face, which DFT holds as they are. r²SCAN+rVV10 in our DFT code (PAW, 480 eV, dipole correction) relaxed up to 6 Å on each side of the interface, and the same atoms of each slab alone, for up to three pairs of endings. The values are those of the pair whose joined cell has the lowest energy in that DFT, once their unlike far faces are allowed for. The joined cells have the same atoms, and what one far face costs more than another is taken from single points of the same method, on slabs as wide as one repeat of the ending, which have those far faces, as the potential relaxed them, under the same top.", "check_against_measurements": {"summary": "The works were compared with published values for 30 pairs. The 6 pairs of solid elements, whose values rest on estimated surface energies, were 0.27 J/m² off (root mean square), but the 24 of a metal on a carbide, nitride or boride, mostly measured as liquid drops and then raised by 28% (the median by which the solid metals' calculated surface energies exceed their liquids' measured surface tensions), were 1.3 J/m² too high on average, and their differences hardly beat predicting none (1.15 against 1.26 J/m²). The work functions of 41 faces, nearly all of elements, were 0.31 eV off, and 0.11 eV too low on average. Works between other compounds, and the distance, are unchecked. About a fifth of the library was added after this comparison: most of its magnets, ordered alloys and semimetals, every crystal of over 24 atoms, and those with Pr, Nd or a noble gas.", "properties": {"work of separation": {"bar": "missed, with an error in a change of 1.18 J/m², against a bar of 0.45 and 1.44 for predicting no change", "least_change_taken_as_resolved": "1.45 J/m²"}, "contact potential": {"bar": "missed, with an error in a change of 0.41 eV, against a bar of 0.30 and 0.82 for predicting no change", "least_change_taken_as_resolved": "0.45 eV"}}}, "warnings": ["Nothing tests how far the two crystals would react in time, or whether this interface could be grown. Other faces, endings or oxygen contents can give very different values."], "caution": "Some of these results are doubtful; see the notes after them.", "substrate": {"formula": "IrO2", "space_group": "P4_2/mnm", "lattice_lengths_A": [4.47, 4.47, 3.159], "face": "(100)", "cells_in_the_ending": 1, "outer_planes_before_relaxing": "O, Ir at 0.9 Å, O at 1.7 Å, O at 2.2 Å", "on_the_relaxed_bare_face": "each element's outermost atom lies at a depth of 0.0 Å for O and 0.9 Å for Ir", "bare_work_function_eV": 6.18}, "film": {"formula": "Pd2Si", "space_group": "P-62m", "lattice_lengths_A": [6.466, 6.466, 3.492], "face": "(10-10)", "cells_in_the_ending": 1, "outer_planes_before_relaxing": "Pd₂Si, Pd at 1.5 Å, Si at 1.9 Å, Pd at 2.2 Å", "on_the_relaxed_bare_face": "each element's outermost atom lies at a depth of 0.0 Å for Pd and 0.1 Å for Si", "note": "The lattice lengths are the unstrained crystal's, and the bare levels the strained film's.", "bare_work_function_eV": 4.78}, "fit": "4 cells of Pd₂Si(10-10) on 6 of IrO₂(100), with [1-210] along [001], in 84.7 Å² and 216 atoms; the film is strained by −2.3% and −4.0% in the plane and +4.4% along its normal", "values": {"work_of_separation_J_per_m2": 2.62, "shortest_distance_across_A": 1.67, "contact_potential_eV": -1.4}, "standard_errors": {}, "definitions": {"work_of_separation_J_per_m2": "The energy to part the interface into two relaxed slabs, with the film still strained.", "shortest_distance_across_A": "The shortest distance between an atom of the substrate and one of the film.", "contact_potential_eV": "The film's work function less the substrate's, on the bare faces that join."}, "search": ["the learned potential PET-MAD, with D3's dispersion, relaxed 30 placings of 3 pairs of endings, and has a work of separation of 2.49 J/m² for this one", "IrO₂ ends, before relaxing and in one cell of its face, in O, Ir at 0.9 Å, O at 1.7 Å, O at 2.2 Å", "Pd₂Si ends, before relaxing and in one cell of its face, in Pd₂Si, Pd at 1.5 Å, Si at 1.9 Å, Pd at 2.2 Å"], "other_endings": ["in the same DFT with Pd₂Si ending in Pd, Si at 0.3 Å, Pd at 0.7 Å, Pd₂Si at 2.2 Å, which ranks 0.13 J/m² behind: contact potential −1.28 eV and work of separation 2.51 J/m², with a bare work function of 4.90 eV for Pd₂Si and Si–O nearest across (its joined cell's furthest atom, of Pd, moved 0.72 Å)", "in the same DFT with Pd₂Si ending in Pd, Si at 0.4 Å, Pd at 0.7 Å, Pd at 1.9 Å, which ranks 0.18 J/m² behind: contact potential −1.48 eV and work of separation 2.73 J/m², with a bare work function of 4.70 eV for Pd₂Si and Si–O nearest across (its joined cell's furthest atom, of Pd, moved 0.96 Å)"], "bonding": "shortest distance across 1.67 Å (Si–O, the film's atom first); contacts within 1.17 times their covalent radii and 0.7 Å of both atoms' shortest: Si–O 3.5 per nm² at 1.67–1.68 Å, Pd–O 5.9 per nm² at 2.10–2.38 Å, Si–Ir 1.2 per nm² at 2.58 Å, Pd–Ir 7.1 per nm² at 2.62–2.77 Å", "structure": {"cell_A": [[6.318, 0.0, 0.0], [0.0, 13.41, 0.0], [0.0, 0.0, 44.8]], "symbols": "O Ir O O Ir O O Ir O O Ir O O Ir O O Ir O O Ir O O Ir O O Ir O O Ir O O Ir O O Ir O O Ir O O Ir O O Ir O O Ir O O Ir O O Ir O O Ir O O Ir O O Ir O O Ir O O Ir O O Ir O O Ir O O Ir O O Ir O O Ir O O Ir O O Ir O O Ir O O Ir O O Ir O O Ir O O Ir O O Ir O Pd Si Pd Pd Si Pd Pd Pd Si Pd Si Pd Pd Si Pd Pd Pd Si Pd Si Pd Pd Si Pd Pd Pd Si Pd Si Pd Pd Si Pd Pd Pd Si Pd Si Pd Pd Si Pd Pd Pd Si Pd Si Pd Pd Si Pd Pd Pd Si Pd Si Pd Pd Si Pd Pd Pd Si Pd Si Pd Pd Si Pd Pd Pd Si Pd Si Pd Pd Si Pd Pd Pd Si Pd Si Pd Pd Si Pd Pd Pd Si Pd Si Pd Pd Si Pd Pd Pd Si Pd Si Pd Pd Si Pd Pd Pd Si", "substrate_atoms": 108, "positions_from_the_learned_potential_A": [[6.32, 1.66, 7.18], [1.58, 2.2, 8.19], [6.31, 3.12, 9.04], [1.58, 0.89, 9.59], [0.0, 0.01, 10.43], [1.58, 3.61, 11.3], [6.32, 1.38, 11.82], [1.58, 2.24, 12.69], [0.0, 3.09, 13.54], [1.58, 0.85, 14.07], [0.0, 13.4, 14.94], [1.58, 3.59, 15.75], [0.0, 1.35, 16.35], [1.59, 2.26, 17.17], [0.02, 3.15, 17.98], [1.57, 1.0, 18.66], [6.31, 0.03, 19.37], [1.65, 3.61, 20.24], [6.32, 6.13, 7.18], [1.58, 6.67, 8.19], [6.31, 7.59, 9.04], [1.58, 5.36, 9.59], [0.0, 4.48, 10.43], [1.58, 8.08, 11.3], [6.32, 5.85, 11.82], [1.58, 6.71, 12.69], [0.0, 7.56, 13.54], [1.58, 5.32, 14.07], [0.0, 4.46, 14.92], [1.58, 8.05, 15.74], [0.01, 5.82, 16.32], [1.6, 6.72, 17.16], [0.01, 7.67, 17.88], [1.63, 5.46, 18.65], [0.09, 4.51, 19.44], [1.52, 7.82, 20.07], [6.32, 10.6, 7.18], [1.58, 11.14, 8.19], [6.31, 12.06, 9.04], [1.58, 9.83, 9.59], [0.0, 8.95, 10.43], [1.58, 12.55, 11.3], [6.32, 10.32, 11.82], [1.58, 11.18, 12.69], [0.0, 12.03, 13.54], [1.58, 9.8, 14.07], [6.32, 8.93, 14.92], [1.58, 12.5, 15.78], [6.31, 10.26, 16.37], [1.57, 11.16, 17.22], [6.29, 12.06, 17.98], [1.54, 9.92, 18.78], [6.29, 8.88, 19.44], [1.55, 12.5, 20.18], [3.16, 1.66, 7.18], [4.73, 2.2, 8.19], [3.16, 3.12, 9.04], [4.74, 0.89, 9.59], [3.16, 0.01, 10.43], [4.74, 3.61, 11.3], [3.16, 1.38, 11.82], [4.74, 2.24, 12.69], [3.16, 3.09, 13.54], [4.74, 0.85, 14.07], [3.16, 13.4, 14.94], [4.75, 3.59, 15.76], [3.17, 1.36, 16.34], [4.74, 2.26, 17.19], [3.17, 3.18, 17.96], [4.72, 0.98, 18.65], [3.13, 0.06, 19.44], [4.79, 3.46, 20.2], [3.16, 6.13, 7.18], [4.73, 6.67, 8.19], [3.16, 7.59, 9.04], [4.74, 5.36, 9.59], [3.16, 4.48, 10.43], [4.74, 8.08, 11.3], [3.16, 5.85, 11.82], [4.74, 6.71, 12.69], [3.16, 7.56, 13.54], [4.74, 5.32, 14.07], [3.16, 4.46, 14.92], [4.73, 8.06, 15.74], [3.17, 5.81, 16.33], [4.75, 6.72, 17.14], [3.16, 7.68, 17.9], [4.83, 5.37, 18.54], [3.23, 4.57, 19.44], [4.68, 7.69, 20.0], [3.16, 10.6, 7.18], [4.73, 11.14, 8.19], [3.16, 12.06, 9.04], [4.74, 9.83, 9.59], [3.16, 8.95, 10.43], [4.74, 12.55, 11.3], [3.16, 10.32, 11.82], [4.74, 11.18, 12.69], [3.16, 12.03, 13.54], [4.74, 9.8, 14.07], [3.16, 8.93, 14.92], [4.73, 12.51, 15.78], [3.14, 10.26, 16.36], [4.71, 11.15, 17.21], [3.15, 12.08, 17.97], [4.72, 9.88, 18.7], [3.13, 8.93, 19.52], [4.75, 12.43, 20.18], [1.7, 4.73, 37.62], [4.03, 4.74, 37.19], [5.79, 3.06, 36.98], [2.84, 3.06, 35.67], [0.95, 4.74, 35.4], [4.95, 4.74, 34.92], [0.26, 3.06, 33.38], [2.42, 4.74, 33.43], [4.11, 3.06, 33.38], [4.92, 4.73, 31.84], [0.95, 4.73, 31.47], [2.79, 3.06, 31.14], [5.95, 3.06, 29.85], [4.1, 4.74, 29.52], [1.76, 4.73, 29.15], [3.4, 3.05, 27.57], [5.58, 4.73, 27.57], [0.95, 3.06, 27.57], [1.75, 4.68, 26.03], [4.12, 4.71, 25.64], [5.93, 3.02, 25.29], [2.94, 3.05, 24.06], [1.0, 4.97, 23.75], [5.0, 4.89, 23.35], [0.53, 3.14, 22.26], [2.65, 5.01, 21.97], [4.4, 3.18, 21.8], [1.7, 8.09, 37.62], [4.03, 8.09, 37.19], [5.79, 6.41, 36.98], [2.84, 6.41, 35.67], [0.95, 8.1, 35.4], [4.95, 8.09, 34.92], [0.26, 6.41, 33.38], [2.42, 8.09, 33.43], [4.11, 6.41, 33.38], [4.92, 8.09, 31.84], [0.95, 8.09, 31.47], [2.79, 6.41, 31.14], [5.95, 6.41, 29.85], [4.1, 8.09, 29.52], [1.76, 8.09, 29.15], [3.4, 6.4, 27.57], [5.58, 8.08, 27.57], [0.95, 6.41, 27.57], [1.75, 8.14, 26.04], [4.12, 8.12, 25.63], [5.98, 6.43, 25.39], [2.89, 6.43, 24.28], [0.89, 7.96, 23.78], [4.91, 7.83, 23.2], [0.24, 6.17, 21.52], [2.39, 7.95, 21.99], [4.31, 6.36, 20.95], [1.7, 11.44, 37.62], [4.03, 11.44, 37.19], [5.79, 9.76, 36.98], [2.84, 9.77, 35.67], [0.95, 11.45, 35.4], [4.95, 11.44, 34.92], [0.26, 9.76, 33.38], [2.42, 11.44, 33.43], [4.11, 9.76, 33.38], [4.92, 11.44, 31.84], [0.95, 11.44, 31.47], [2.79, 9.76, 31.14], [5.95, 9.76, 29.85], [4.1, 11.44, 29.52], [1.76, 11.44, 29.15], [3.4, 9.75, 27.57], [5.58, 11.43, 27.57], [0.95, 9.76, 27.57], [1.76, 11.42, 25.98], [4.11, 11.48, 25.61], [5.93, 9.75, 25.22], [2.94, 9.73, 24.08], [1.0, 11.38, 23.66], [4.93, 11.5, 23.24], [0.2, 9.67, 21.99], [2.47, 11.14, 21.68], [4.17, 9.62, 21.71], [1.7, 1.38, 37.62], [4.03, 1.38, 37.19], [5.79, 13.11, 36.98], [2.84, 13.12, 35.67], [0.95, 1.39, 35.4], [4.95, 1.38, 34.92], [0.26, 13.12, 33.38], [2.42, 1.38, 33.43], [4.11, 13.12, 33.38], [4.92, 1.38, 31.84], [0.95, 1.38, 31.47], [2.79, 13.12, 31.14], [5.95, 13.12, 29.85], [4.1, 1.38, 29.52], [1.76, 1.38, 29.15], [3.4, 13.11, 27.57], [5.58, 1.38, 27.57], [0.95, 13.11, 27.57], [1.79, 1.38, 26.0], [4.12, 1.34, 25.6], [5.96, 13.11, 25.31], [2.8, 13.1, 23.97], [1.04, 1.41, 23.74], [4.98, 1.33, 23.24], [0.55, 13.24, 22.05], [2.71, 1.55, 21.61], [4.23, 13.09, 21.64]], "relaxed_positions_A": [[6.32, 1.66, 7.18], [1.58, 2.2, 8.19], [6.31, 3.12, 9.04], [1.58, 0.89, 9.59], [0.0, 0.01, 10.43], [1.58, 3.61, 11.3], [6.32, 1.38, 11.82], [1.58, 2.24, 12.69], [0.0, 3.09, 13.54], [1.58, 0.85, 14.07], [0.0, 13.4, 14.93], [1.59, 3.6, 15.75], [0.01, 1.36, 16.34], [1.59, 2.27, 17.16], [0.02, 3.15, 17.97], [1.57, 1.03, 18.66], [6.33, 0.03, 19.36], [1.66, 3.65, 20.26], [6.32, 6.13, 7.18], [1.58, 6.67, 8.19], [6.31, 7.59, 9.04], [1.58, 5.36, 9.59], [0.0, 4.48, 10.43], [1.58, 8.08, 11.3], [6.32, 5.85, 11.82], [1.58, 6.71, 12.69], [0.0, 7.56, 13.54], [1.58, 5.32, 14.07], [0.0, 4.46, 14.91], [1.58, 8.06, 15.73], [0.02, 5.82, 16.31], [1.6, 6.72, 17.14], [0.01, 7.65, 17.88], [1.64, 5.48, 18.64], [0.09, 4.53, 19.43], [1.54, 7.82, 20.03], [6.32, 10.6, 7.18], [1.58, 11.14, 8.19], [6.31, 12.06, 9.04], [1.58, 9.83, 9.59], [0.0, 8.95, 10.43], [1.58, 12.55, 11.3], [6.32, 10.32, 11.82], [1.58, 11.18, 12.69], [0.0, 12.03, 13.54], [1.58, 9.8, 14.07], [6.32, 8.94, 14.92], [1.58, 12.52, 15.77], [6.31, 10.27, 16.36], [1.57, 11.17, 17.2], [6.29, 12.08, 17.96], [1.55, 9.94, 18.77], [6.32, 8.9, 19.42], [1.58, 12.48, 20.11], [3.16, 1.66, 7.18], [4.73, 2.2, 8.19], [3.16, 3.12, 9.04], [4.74, 0.89, 9.59], [3.16, 0.01, 10.43], [4.74, 3.61, 11.3], [3.16, 1.38, 11.82], [4.74, 2.24, 12.69], [3.16, 3.09, 13.54], [4.74, 0.85, 14.07], [3.16, 13.4, 14.93], [4.74, 3.59, 15.75], [3.17, 1.36, 16.34], [4.75, 2.26, 17.18], [3.17, 3.17, 17.97], [4.75, 0.97, 18.63], [3.14, 0.07, 19.38], [4.79, 3.45, 20.17], [3.16, 6.13, 7.18], [4.73, 6.67, 8.19], [3.16, 7.59, 9.04], [4.74, 5.36, 9.59], [3.16, 4.48, 10.43], [4.74, 8.08, 11.3], [3.16, 5.85, 11.82], [4.74, 6.71, 12.69], [3.16, 7.56, 13.54], [4.74, 5.32, 14.07], [3.16, 4.47, 14.91], [4.74, 8.07, 15.74], [3.18, 5.83, 16.31], [4.76, 6.72, 17.13], [3.17, 7.69, 17.87], [4.83, 5.36, 18.5], [3.24, 4.59, 19.43], [4.68, 7.68, 19.95], [3.16, 10.6, 7.18], [4.73, 11.14, 8.19], [3.16, 12.06, 9.04], [4.74, 9.83, 9.59], [3.16, 8.95, 10.43], [4.74, 12.55, 11.3], [3.16, 10.32, 11.82], [4.74, 11.18, 12.69], [3.16, 12.03, 13.54], [4.74, 9.8, 14.07], [3.16, 8.94, 14.92], [4.74, 12.52, 15.78], [3.14, 10.28, 16.35], [4.72, 11.16, 17.2], [3.15, 12.09, 17.94], [4.74, 9.87, 18.67], [3.14, 8.93, 19.48], [4.73, 12.42, 20.15], [1.66, 4.73, 37.64], [3.99, 4.73, 37.21], [5.75, 3.05, 37.01], [2.8, 3.06, 35.69], [0.92, 4.74, 35.43], [4.91, 4.73, 34.94], [0.22, 3.05, 33.4], [2.38, 4.73, 33.45], [4.07, 3.06, 33.41], [4.88, 4.73, 31.86], [0.91, 4.73, 31.5], [2.75, 3.06, 31.17], [5.92, 3.06, 29.88], [4.07, 4.73, 29.55], [1.73, 4.73, 29.18], [3.36, 3.04, 27.6], [5.54, 4.72, 27.6], [0.92, 3.05, 27.6], [1.72, 4.69, 26.06], [4.09, 4.72, 25.65], [5.89, 3.02, 25.31], [2.94, 3.06, 24.09], [0.99, 4.93, 23.77], [4.99, 4.89, 23.31], [0.53, 3.11, 22.28], [2.62, 4.98, 21.95], [4.42, 3.16, 21.78], [1.66, 8.08, 37.64], [3.99, 8.08, 37.21], [5.75, 6.4, 37.01], [2.8, 6.41, 35.69], [0.92, 8.09, 35.43], [4.91, 8.08, 34.94], [0.22, 6.41, 33.4], [2.38, 8.08, 33.45], [4.07, 6.41, 33.41], [4.88, 8.08, 31.86], [0.91, 8.08, 31.5], [2.75, 6.41, 31.17], [5.92, 6.41, 29.88], [4.07, 8.08, 29.55], [1.73, 8.08, 29.18], [3.36, 6.4, 27.6], [5.54, 8.08, 27.6], [0.92, 6.4, 27.6], [1.72, 8.12, 26.06], [4.08, 8.1, 25.65], [5.94, 6.42, 25.39], [2.88, 6.42, 24.26], [0.89, 7.94, 23.78], [4.89, 7.85, 23.23], [0.24, 6.21, 21.56], [2.39, 7.93, 21.95], [4.32, 6.36, 20.93], [1.66, 11.43, 37.64], [3.99, 11.44, 37.21], [5.75, 9.76, 37.01], [2.8, 9.76, 35.69], [0.92, 11.44, 35.43], [4.91, 11.44, 34.94], [0.22, 9.76, 33.4], [2.38, 11.44, 33.45], [4.07, 9.76, 33.41], [4.88, 11.44, 31.86], [0.91, 11.44, 31.5], [2.75, 9.76, 31.17], [5.92, 9.76, 29.88], [4.07, 11.44, 29.55], [1.73, 11.44, 29.18], [3.36, 9.75, 27.6], [5.54, 11.43, 27.6], [0.92, 9.76, 27.6], [1.72, 11.42, 25.99], [4.07, 11.43, 25.63], [5.89, 9.74, 25.25], [2.89, 9.72, 24.06], [1.0, 11.36, 23.66], [4.92, 11.47, 23.25], [0.21, 9.66, 22.03], [2.48, 11.2, 21.67], [4.16, 9.63, 21.73], [1.66, 1.38, 37.64], [3.99, 1.38, 37.21], [5.75, 13.11, 37.01], [2.8, 13.11, 35.69], [0.92, 1.39, 35.43], [4.91, 1.38, 34.94], [0.22, 13.11, 33.4], [2.38, 1.38, 33.45], [4.07, 13.11, 33.41], [4.88, 1.38, 31.86], [0.91, 1.38, 31.5], [2.75, 13.11, 31.17], [5.92, 13.11, 29.88], [4.07, 1.38, 29.55], [1.73, 1.38, 29.18], [3.36, 13.1, 27.6], [5.54, 1.37, 27.6], [0.92, 13.11, 27.6], [1.74, 1.36, 26.03], [4.08, 1.35, 25.61], [5.88, 13.12, 25.34], [2.82, 13.1, 24.0], [1.04, 1.39, 23.75], [4.98, 1.33, 23.23], [0.55, 13.22, 22.07], [2.71, 1.51, 21.63], [4.29, 13.08, 21.64]], "largest_force_eV_per_A": 0.032}, "notes_on_the_results": {"warnings": ["The comparison with measurements ranked the pairs of endings by their works of separation less the learned potential's costs of cutting their faces, and wasn't repeated with this ranking."]}, "run_times": ["structure search with the learned potential PET-MAD and D3 (216 atoms): 525 s on 16 vCPUs (Intel Xeon).", "r²SCAN+rVV10 relaxation of a slab in our DFT code, 7 runs (108 to 216 atoms): 198 to 2,521 s each on 16 vCPUs (Intel Xeon).", "r²SCAN+rVV10 single point of a slab in our DFT code, 3 runs (216 atoms): 440 to 1,095 s each on 60 vCPUs (AMD EPYC, Intel Xeon).", "r²SCAN+rVV10 single point of a slab in our DFT code, 4 runs (108 atoms): 257 to 384 s each on 16 vCPUs (Intel Xeon).", "r²SCAN+rVV10 single points of two or three slabs that differ in their far faces, for the ranking, in our DFT code, 2 runs (27 to 36 atoms): 160 to 271 s each on 16 vCPUs (Intel Xeon)."]}